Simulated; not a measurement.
{"what": "the Ta 4f, Hf 4f and O 1s XPS lines at a defect", "defect": "interstitial H", "place": "1.8 Å from the electrode's outer plane at interface 1", "stack": "amorphous HfO₂ between TaN(001) electrodes with 4.8 more O per nm²", "series": ["XPS lines: Interstitial H, in a stack of amorphous HfO₂ between TaN(001) electrodes with 4.8 more O per nm², by its depth", "XPS lines: Interstitials at interface 1, in a stack of amorphous HfO₂ between TaN(001) electrodes with 4.8 more O per nm², by the element", "XPS lines: Interstitial H at the interface, for amorphous HfO₂ between electrodes, by the electrode"], "model": "The clean cell has 313 atoms and an area of 126 Å², with sides of 11.2 and 11.2 Å. It repeats the electrode and the oxide with no vacuum, so it's a shorted capacitor with two interfaces, whose outer planes of metal are 19.8 Å apart. The electrode is 5 atomic planes of stoichiometric rock-salt TaN(001). It has r²SCAN's lattice. The oxide has 6 O atoms beyond its formula for each interface. So thin a glass lies partly in layers along the electrodes. The learned potential PET-MAD melted the oxide and cooled it over 19 ps to its bulk's density, with springs that kept the electrode whole and the layers from mixing. r²SCAN took the lowest of 3 such stacks, tried 14 local disturbances on it (none of the last round lowered it by over 0.06 eV), and relaxed its atoms and period. It is one model, and a real interface has many structures. A barrier comes from a straight line through the oxide's inner potentials, extended towards the metal, though in a glass they can bend. ", "method": "XPS binding energies by ΔSCF in VASP 6.6.1, with plane waves to 420 eV and PAW potentials, in the meta-GGA r²SCAN, the meta-GGA LAK and the GGA PBEsol, each self-consistent. A binding energy is the total energy with one core electron taken from one atom, less the ground state's, with the atoms held. The valence electrons relax about the hole. The hole is spherical and has no spin, and the other core electrons are frozen, so there are no multiplets, spin–orbit splittings, satellites or widths. The structures were relaxed beforehand in our DFT code's r²SCAN. The runs have the one k-point (¼, ¼, 0), 0.2 eV of Gaussian smearing and no spin. The electron goes to the Fermi level, so the cell stays neutral. The hole's periodic images are removed by this study's own model of a Gaussian charge between grounded plates, with the oxide's calculated optical permittivity. The metal's electrons screen the hole, partly on its own atom, whose gain is counted in the bands within about 1 eV of the Fermi level. Holes are made only in the metal and within about 5.5 Å of it, since in so small a cell a further one and its images can pull the oxide's conduction band down to the Fermi level. The defect has the lowest form that a search found near its site, from starts that were built by rule or proposed by learned potentials. It's named as it was built, and its bonds show what it became. Only a few of the added and near atoms have a hole. Most near ones were picked for a bond to an added atom or for the largest change of their potential in our DFT code, so they aren't typical. The Fermi level sets its charge. Its own images are removed by that model too, with the static permittivity and a charge that is fitted to the far atoms' levels. The PAW files are H, Hf_sv_GW, N, O and Ta_sv_GW. Where mixing didn't settle, a run went on by direct minimisation, and any error from FEXCP is that first try's.", "known_errors": "Against measurements, this study's HSE06 values (r²SCAN's at metals) were off on average by 0.32 eV (28.4%) in 55 shifts of atoms at interfaces or defects (with the right sign in 50 of the 51 of 0.3 eV or more), 0.33 eV (12.1%) in 16 shifts between layers (with the right sign in 16 of the 16 of 0.3 eV or more) and 0.42 eV (42% of a typical shift of 1 eV) in 38 lines counted from another element's or from a metal's Fermi level. Our marks are 25% with nine right signs in ten for each of the first two groups, and 0.5 eV for the third. By those, the first misses. Without GeO₂'s values, whose miss led us to change Ge's PAW file, the first group was 0.29 eV (26.6%) off, and the first misses. 49 more measured values have no calculated one. A measured peak's assignment to a bonding is itself often inferred, and some were measured on another shell, as Ga's and Ge's 3d. Of the shifts in the first two groups, O's 12 were 0.50 eV (32.1%) off. As a test of the frozen core, HSE06's shifts between gas molecules were set against all-electron ΔSCF in PySCF: Ta 4f was, in one shift, 0.02 eV (1%) too small; Hf 4f was, on average over 3 shifts, 0.29 eV (21%) too large; O 1s was, on average over 15 shifts, 0.02 eV (1%) off. The oxide's binding energies include this model's interface dipole, and are probably too high: against 18 measurements, such stacks' barriers for electrons in our DFT code's HSE06 were 0.8 eV off on average (25%) with oxidised interfaces and 1.3 eV (42%) with stoichiometric ones, mostly too low. In r²SCAN, in two stacks on Ru, a 4 × 4 mesh of k-points lowered the metal's line by 0.12 to 0.13 eV, which can be most of a metal atom's shift, and six of the oxide's by up to 0.06 eV (6% of a shift of 1 eV). In four stacks, twice the area moved eight of the oxide's lines by −0.07 to +0.12 eV. It raised most those whose hole draws part of an electron into the oxide, as happens where the barrier is low. ", "notes": ["No value is given where the hole and its periodic images pull an empty level of the oxide down to the Fermi level, and so draw electrons from the metal, which sudden photoemission need not do. That is so in r²SCAN, LAK and PBEsol for Hf223 in the clean stack, Hf252 in the clean stack and Hf275 in the clean stack.", "A hole within 3.5 Å of the metal can take much of an electron from it. Its value is then that of this well-screened state, which lies up to about 1 eV under the poorly screened one, may hold only part of the line's intensity, and doesn't count in a mean line. That is so in r²SCAN, LAK and PBEsol for Hf223 with the defect."], "conventions": "A shift is positive where the binding energy is higher, and counts from a layer's mean line in the clean stack: Ta 4f from that of the electrode and Hf 4f and O 1s from that of the amorphous HfO₂. A mean line is that of the layer's regular inner atoms, with their mean initial state and the mean screening of up to three of them. In the oxide they are those 3 to 5.5 Å from the metal, which screens them more than it would a thick film, and so unevenly that this zero is uncertain by a few tenths of an eV. A shift's initial-state part is that of the core's Kohn–Sham level in the ground state, and its final-state part is the rest, which comes from how the hole is screened. Each binding energy is calculated as a difference from the same line in a gas, and put on an absolute scale by the measured O 1s at 539.9 eV in H₂O (as given in Huang, J. Chem. Theory Comput., 20, 7990, 2024). A shift uses no measured value. Bader charges are our DFT code's, in r²SCAN, without the hole. Atoms keep their numbers in the clean stack. A depth counts from the plane that divides two layers, which an interface's own atoms can lie on either side of. Added atoms follow the last. A change is an atom's binding energy with the defect, less its own in the clean stack. Places in Å count from the defect's centre, with z across the layers.", "mean_lines_of_the_clean_stack": [{"line": "Ta 4f", "layer": "electrode", "inner_atoms": 13, "of_which_a_hole_counts_in_the_mean": 1, "shift_eV": "the zero", "Ta 4f binding energy from the Fermi level, less that of gaseous TaF₅ from the vacuum, eV": {"r²SCAN": -11.86, "LAK": -11.78, "PBEsol": -11.39}, "standard_deviation_of_their_initial_state_shifts_in_PBEsol_eV": 0.17}, {"line": "Hf 4f", "layer": "amorphous HfO₂", "inner_atoms": 18, "of_which_a_hole_counts_in_the_mean": 0, "shift_eV": "the zero", "standard_deviation_of_their_initial_state_shifts_in_PBEsol_eV": 0.24}, {"line": "O 1s", "layer": "amorphous HfO₂", "inner_atoms": 33, "of_which_a_hole_counts_in_the_mean": 3, "shift_eV": "the zero", "O 1s binding energy from the Fermi level, eV": {"r²SCAN": 531.04, "LAK": 531.08, "PBEsol": 531.12}, "standard_deviation_of_their_initial_state_shifts_in_PBEsol_eV": 0.27, "part of the line that is screening by the other layers, in the continuum model, eV": -0.31}], "the_same_atoms_in_the_clean_stack": [{"atom": "Ta116", "place": "0.4 Å outside the electrode's outer plane at interface 1", "bonds_angstrom": {"O243": 1.974, "O302": 2.091, "N122": 2.129, "N111": 2.234, "N82": 2.305, "N112": 2.364, "N106": 2.438}, "bader_charge": 2.48, "Ta 4f shift, eV": {"r²SCAN": 1.15, "LAK": 1.18, "PBEsol": 1.02}, "parts_of_PBEsol's_shift_eV": {"initial_state": 0.99, "final_state": 0.03}, "Ta 4f binding energy from the Fermi level, less that of gaseous TaF₅ from the vacuum, eV": {"r²SCAN": -10.71, "LAK": -10.6, "PBEsol": -10.37}}, {"atom": "Hf223", "place": "3.6 Å into the amorphous HfO₂ from the electrode's outer plane at interface 1", "bonds_angstrom": {"O170": 2.006, "O198": 2.01, "O145": 2.022, "O254": 2.038, "O265": 2.15}, "bader_charge": 2.68}, {"atom": "O243", "place": "2.1 Å into the amorphous HfO₂ from the electrode's outer plane at interface 1", "bonds_angstrom": {"Ta116": 1.974, "Hf173": 2.019, "Hf189": 2.322}, "bond_angles_degrees": [102, 106, 150], "bader_charge": -1.27, "O 1s shift, eV": {"r²SCAN": -0.42, "LAK": -0.46, "PBEsol": -0.35}, "parts_of_PBEsol's_shift_eV": {"initial_state": -0.02, "final_state": -0.33}, "O 1s binding energy from the Fermi level, eV": {"r²SCAN": 530.61, "LAK": 530.62, "PBEsol": 530.77}, "its_gain_of_electrons_with_the_hole_in_r²SCAN": 0.0}], "with_the_defect": [{"place": "1.8 Å into the amorphous HfO₂ from the electrode's outer plane at interface 1", "new_bonds_angstrom": {"Ta116–H314": 1.78, "Hf223–H314": 2.0}, "atoms_with_a_hole": [{"atom": "Ta116", "which": "bonded to the added H", "place": "0.5 Å outside the electrode's outer plane at interface 1", "bonds_angstrom": {"H314": 1.78, "O243": 2.028, "O302": 2.095, "N111": 2.245, "N122": 2.274, "N112": 2.338, "N82": 2.43, "N106": 2.436}, "bader_charge": 2.49, "Ta 4f shift, eV": {"r²SCAN": 1.05, "LAK": 1.08, "PBEsol": 0.92}, "parts_of_PBEsol's_shift_eV": {"initial_state": 0.81, "final_state": 0.11}, "Ta 4f binding energy from the Fermi level, less that of gaseous TaF₅ from the vacuum, eV": {"r²SCAN": -10.81, "LAK": -10.7, "PBEsol": -10.47}, "change_eV": {"r²SCAN": -0.11, "LAK": -0.1, "PBEsol": -0.1}, "parts_of_PBEsol's_change_eV": {"initial_state": -0.18, "final_state": 0.08}}, {"atom": "Hf223", "which": "bonded to the added H", "place": "3.4 Å into the amorphous HfO₂ from the electrode's outer plane at interface 1", "bonds_angstrom": {"H314": 1.997, "O170": 2.01, "O198": 2.027, "O145": 2.049, "O254": 2.104, "O265": 2.274}, "bader_charge": 2.65, "Hf 4f binding energy from the Fermi level, less that of gaseous HfF₄ from the vacuum, eV": {"r²SCAN": -8.15, "LAK": -7.99, "PBEsol": -8.15}, "its_gain_of_electrons_with_the_hole_in_r²SCAN": 0.42}, {"atom": "O243", "which": "2.2 Å from the defect's centre", "place": "2.1 Å into the amorphous HfO₂ from the electrode's outer plane at interface 1", "bonds_angstrom": {"Hf173": 2.009, "Ta116": 2.028, "Hf189": 2.18}, "bond_angles_degrees": [106, 110, 135], "bader_charge": -1.27, "O 1s shift, eV": {"r²SCAN": -0.74, "LAK": -0.8, "PBEsol": -0.63}, "parts_of_PBEsol's_shift_eV": {"initial_state": -0.33, "final_state": -0.3}, "O 1s binding energy from the Fermi level, eV": {"r²SCAN": 530.29, "LAK": 530.28, "PBEsol": 530.49}, "its_gain_of_electrons_with_the_hole_in_r²SCAN": -0.01, "change_eV": {"r²SCAN": -0.32, "LAK": -0.34, "PBEsol": -0.28}, "parts_of_PBEsol's_change_eV": {"initial_state": -0.32, "final_state": 0.04}}], "near_atoms_angstrom": {"H314": [0.0, 0.0, 0.0], "Ta116": [1.0, 0.65, -1.32], "Hf223": [0.05, -1.15, 1.63], "O254": [-0.85, -1.96, -0.09], "O243": [1.15, 1.85, 0.3], "O302": [2.32, -0.23, 0.06], "N112": [-1.19, 0.24, -2.02], "O198": [-0.91, 0.56, 2.17], "O217": [-1.56, 2.08, 0.08], "Ta123": [-0.76, -1.8, -2.05], "N111": [1.33, -1.46, -2.04], "Hf173": [-0.1, 2.48, 1.74], "Ta117": [-1.62, 2.33, -1.9], "N106": [0.49, 2.94, -1.95], "O170": [-1.31, -2.55, 2.12], "O145": [1.75, -1.89, 2.49], "O138": [1.75, 1.56, 2.73]}, "PBEsol's initial-state changes of the near atoms' lines, with no hole, eV": {"Ta116 4f": -0.18, "Hf223 4f": -0.09, "O254 1s": -0.26, "O243 1s": -0.32, "O302 1s": -0.14, "N112 1s": 0.03, "O198 1s": -0.13, "O217 1s": 0.0, "Ta123 4f": 0.06, "N111 1s": -0.05, "Hf173 4f": -0.11, "Ta117 4f": -0.04, "N106 1s": -0.08, "O170 1s": -0.25, "O145 1s": -0.11, "O138 1s": -0.12}}], "agreement_of_the_functionals_on_the_changes": {"margin": 0.1, "all methods": {"on_each_atom's_sign": {"agree": 1, "disagree": 0, "too_close_to_tell": 1}, "on_each_pair's_order": {"agree": 1, "disagree": 0}}, "LAK against r²SCAN": {"on_each_atom's_sign": {"agree": 1, "disagree": 0, "too_close_to_tell": 1}, "on_each_pair's_order": {"agree": 1, "disagree": 0}, "mean_difference": -0.005, "mean_absolute_difference_as_percent_of_the_mean_size": 7.0, "mean_absolute_difference_in_changes_between_atoms_as_percent_of_their_mean_size": 14.3}, "PBEsol against r²SCAN": {"on_each_atom's_sign": {"agree": 1, "disagree": 0, "too_close_to_tell": 1}, "on_each_pair's_order": {"agree": 1, "disagree": 0}, "mean_difference": 0.025, "mean_absolute_difference_as_percent_of_the_mean_size": 11.6, "mean_absolute_difference_in_changes_between_atoms_as_percent_of_their_mean_size": 14.3}}, "median minutes for one hole on 32 CPUs, with each functional starting from the last one's orbitals": {"PBEsol": 12.0, "r²SCAN": 14.2, "LAK": 13.9}, "run_times": ["single points of the ground state in VASP, in PBEsol, then r²SCAN, then LAK, 2 runs (313 to 314 atoms): 2,441 to 2,573 s each on 32 vCPUs (AMD EPYC).", "single points with a core hole in VASP, in PBEsol, then r²SCAN, then LAK, 12 runs (313 to 314 atoms): 1,181 to 5,182 s each on 32 vCPUs (AMD EPYC, Intel Xeon)."]}